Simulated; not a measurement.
{"formula": "Cs4Ge(P2Se6)2", "space_group": "Pca2_1", "property": "relaxed structure and ground state", "method": {"name": "revPBE+D3", "program": "dft", "in_general": "The crystal is relaxed with density functional theory in a plane-wave PAW code, using revPBE+D3, with spin. That is revPBE, a GGA functional, with the D3(BJ) correction for dispersion forces. DFT starts from a learned potential's guess (PET-MAD or PET-OMat) where that lies near the starting structure, and from the starting structure too where the guess goes far. A few collinear magnetic orders are tried wherever a moment survives, and the relaxation keeps the starting symmetry unless such an order lowers it. All this is at 0 K, for perfectly ordered crystals, without zero-point energy, spin–orbit coupling or a Hubbard U."}, "values": {"volume_Å3_per_atom": 31.24, "density_g_per_cm3": 4.24, "formation_energy_eV_per_atom": -0.53, "band_gap_eV": 1.22, "least_direct_gap_eV": 1.22, "magnetic_order": "none"}, "structure": {"cell": {"a": 14.259, "b": 7.506, "c": 24.517}, "sites": [["Cs", "4a", 0.0379, 0.2413, 0], ["Cs", "4a", 0.1177, 0.2694, 0.3916], ["Cs", "4a", 0.1709, 0.6774, 0.1273], ["Cs", "4a", 0.1869, 0.7136, 0.7654], ["Ge", "4a", 0.0803, 0.1606, 0.6914], ["P", "4a", 0.0397, 0.729, 0.3043], ["P", "4a", 0.1074, 0.2217, 0.8371], ["P", "4a", 0.1083, 0.3339, 0.5568], ["P", "4a", 0.2069, 0.1052, 0.5763], ["Se", "4a", 0.0174, 0.7594, 0.0169], ["Se", "4a", 0.0527, 0.9545, 0.24], ["Se", "4a", 0.0504, 0.4781, 0.2605], ["Se", "4a", 0.0709, 0.4396, 0.6434], ["Se", "4a", 0.1028, 0.9268, 0.6264], ["Se", "4a", 0.1112, 0.9699, 0.8785], ["Se", "4a", 0.1422, 0.4575, 0.883], ["Se", "4a", 0.1343, 0.7772, 0.3704], ["Se", "4a", 0.1832, 0.1891, 0.1317], ["Se", "4a", 0.1902, 0.5372, 0.5172], ["Se", "4a", 0.201, 0.2139, 0.7577], ["Se", "4a", 0.2423, 0.9849, 0.5]], "relaxed_in": "revPBE+D3", "starting_structure": "a measured one from the Crystallography Open Database", "before_relaxation": {"space_group": "Pca2_1", "cell": {"a": 14.327, "b": 7.62, "c": 24.63}, "sites": [["Cs", "4a", 0.0363, 0.2344, 0], ["Cs", "4a", 0.1244, 0.2697, 0.3919], ["Cs", "4a", 0.1746, 0.6824, 0.1248], ["Cs", "4a", 0.1786, 0.7171, 0.7658], ["Ge", "4a", 0.0769, 0.171, 0.6918], ["P", "4a", 0.0463, 0.7279, 0.3031], ["P", "4a", 0.0986, 0.227, 0.8364], ["P", "4a", 0.107, 0.3333, 0.557], ["P", "4a", 0.2048, 0.1121, 0.5775], ["Se", "4a", 0.016, 0.7567, 0.0166], ["Se", "4a", 0.0549, 0.942, 0.2383], ["Se", "4a", 0.0585, 0.4813, 0.2611], ["Se", "4a", 0.0685, 0.4373, 0.6419], ["Se", "4a", 0.1035, 0.9426, 0.6289], ["Se", "4a", 0.1048, 0.9812, 0.8769], ["Se", "4a", 0.1333, 0.4567, 0.8819], ["Se", "4a", 0.1405, 0.7816, 0.3674], ["Se", "4a", 0.1859, 0.1972, 0.1306], ["Se", "4a", 0.1874, 0.5293, 0.5173], ["Se", "4a", 0.1914, 0.2223, 0.7592], ["Se", "4a", 0.2369, 0.982, 0.5041]]}}, "measured": ["The calculation began from the structure of COD 4119043 (Morris et al., Journal of the American Chemical Society, 2012, doi:10.1021/ja309386e)."], "notes_on_the_results": {"notes": ["Relaxed Cs₄Ge(P₂Se₆)₂: space group Pca2_1, 84 atoms in the primitive cell, 31.24 Å³ per atom, 4.24 g/cm³", "Neighbours: Cs1 and Cs2 have 12 Se at 3.62 to 4.53 Å [distorted CsSe₁₂ cuboctahedron]. Cs3 has 10 Se at 3.51 to 4.11 Å, 1 Cs at 3.96 Å and 1 Ge at 4.10 Å [1 more Se at 4.90 Å]. Cs4 has 11 Se at 3.52 to 4.27 Å, 1 Cs at 3.96 Å and 1 Ge at 4.11 Å. Ge has 4 Se (1 at 2.39, 2 at 2.40 and 1 at 2.41 Å) [GeSe₄ tetrahedron, angles 100 to 121°]. P1, P2, P3 and P4 have 3 Se at 2.14 to 2.36 Å and 1 P at 2.27 to 2.28 Å. Se1, Se3, Se8 and Se12 have 1 P at 2.14 to 2.17 Å and 4 Cs at 3.53 to 4.34 Å. Se2 has 1 P at 2.32 Å, 1 Ge at 2.40 Å (P–Se–Ge 91°) and 4 Cs at 3.85 to 4.50 Å. Se4, Se5 and Se11 have 1 P at 2.33 to 2.36 Å, 1 Ge at 2.39 to 2.41 Å (P–Se–Ge 91 to 99°) and 3 Cs at 3.58 to 4.20 Å. Se6 and Se9 have 1 P at 2.15 to 2.17 Å and 3 Cs at 3.54 to 3.86 Å. Se7 and Se10 have 1 P at 2.15 to 2.16 Å and 4 Cs (3 at 3.51 to 3.82 and 1 at 4.24 to 4.49 Å). The shortest Cs–P distance is 3.86 Å.", "Formation energy: −0.530 eV per atom, from bcc Cs (space group Im-3m), Ge (space group Fd-3m), black P (space group Cmce; measured enthalpies usually start from red P or else from white P, which lies higher) and trigonal Se (space group P3_121).", "Magnetism: no moments survive from a start with parallel spins.", "Band gap (revPBE+D3): 1.22 eV, direct, at Γ."]}, "run_times": {"this_calculation": ["The learned potential PET-MAD, first guess at the structure, which DFT may not use (84 atoms): 18 s on 4 vCPUs (Intel Xeon).", "revPBE+D3 single point, 2 runs (84 atoms): 60 s (6 k-points, spin-polarised) and 2.6 min (16 k-points) on 16 vCPUs.", "revPBE+D3 relaxation (84 atoms, 6 k-points, 10 steps): 4.0 min on 16 vCPUs (AMD EPYC).", "revPBE+D3 single point with band energies, 2 runs (84 atoms, 6 k-points): 2.1 min (bands at 21 k-points) and 8.2 min (bands at 48 k-points) on 16 vCPUs.", "s-dftd3, D3 dispersion energies at several volumes (84 atoms): 2 s on 4 vCPUs (Intel Xeon).", "Together these used 4.8 vCPU-hours."]}}